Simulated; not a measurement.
{"property": "adsorption energy", "adsorbate": "SiH2I2", "adsorbate_name": "diiodosilane", "adsorbate_formula": "H2I2Si", "surface": "a free monolayer of WS₂", "series": ["Adsorption of the disubstituted silanes, SiH2X2, on a free monolayer of WS₂, changing the group X", "Adsorption of SiH2I2 on layered materials, changing the material"], "definition": "The energy of the slab with one adsorbate, less those of the relaxed clean slab and the free adsorbate, so that a negative one means binding. It has no zero-point, thermal or spin–orbit term.", "method": "Plane-wave PAW DFT, with a dipole correction and Gaussian smearing of 0.01 eV, extrapolated to none. r²SCAN+rVV10 relaxed the slabs at a cutoff of 570 eV with a shifted 2×2 mesh. rev-vdW-DF2, RPBE-D3, HSE06-D3 and ωB97M-V are self-consistent single points on those structures, at 510 eV (570 for ωB97M-V). D3 is the dftd3 library's, with zero damping for RPBE and Becke–Johnson damping for HSE06. The free adsorbate is in a box, at Γ. The DFT code's cutoffs are the middle of a smooth edge, and its single points have its search for lower electronic states. The slab's runs have no spin, and that with the adsorbate was tested for a magnetic state.", "slab": "The sheet has the bulk crystal's lattice, and one atom is held so that it can't drift. Its cell has 32 S and 16 W, and one adsorbate on one side, which is 0.72 per nm².", "search": "The learned potential PET-MAD with D3 proposed poses from 80 starts and 48 further moves. DFT took a few steps in 10 trials, and went on to relax 4. The search was for the whole molecule, and didn't look for its reactions, whose products may lie much lower. Starts were put in contact, so a barrier may lie between the gas and a structure here.", "known_errors": "Against 9 measured energies of hydrocarbons, N₂ and CO on graphite or graphene, r²SCAN+rVV10 passed our check. It missed them by 0.01 eV on average (3% of their mean), and changes between like cases by 0.02 eV (7%). The other methods' errors in the energies were 6% in rev-vdW-DF2 and 6% in RPBE-D3. None of those adsorbates had I or Si, so this case counts as unchecked. In 76 adsorptions of molecules on silicon and, less often, its oxide and nitride, mostly weak ones, the mean differences from our values corrected to CCSD(T) were 8% (0.05 eV) for r²SCAN+rVV10, 10% for rev-vdW-DF2, 12% for ωB97M-V, 15% for RPBE-D3 and 17% for HSE06-D3. In 70 random cases, two searches that were at least as thorough as this one differed by over 0.05 eV in five (by up to 1.2 eV, or about 50%), and in a sixth only one of them found a minimum with the molecule whole. So a lower structure is missed in a few per cent or more. In 25 cases, 1.3 to 2 times the area moved the energy by 0.02 eV on average (1%), and 0.19 at most. In 27 cases on nine crystalline faces, a slab half as thick again moved it by 0.01 eV on average (1%) and 0.08 at most, but on rutile TiO₂(110) the thickness moved it by up to 0.3 eV (12%).", "adsorption_energy_eV": {"r²SCAN+rVV10": -0.42, "rev-vdW-DF2": -0.43, "RPBE-D3": -0.53, "HSE06-D3": -0.82, "ωB97M-V": -0.54}, "agreement": "The 5 functionals agree on the sign. They span 0.40 eV, or 95% of r²SCAN+rVV10's value.", "in_r²SCAN+rVV10": {"geometry": {"about": "A bond here is a distance within 0.4 Å of the sum of two covalent radii, or 0.3 Å with H.", "binding": "No atom of it is within bonding distance of the surface, and it has no ordinary hydrogen bond.", "pair_that_comes_nearest_to_a_bond_ang": {"adsorbate I to surface S": 3.92}, "height_of_its_lowest_I_over_the_outermost_S_ang": 3.56, "its_most_changed_bonds_free_and_adsorbed_ang": {"Si–H": [[1.475, 1.478], [1.475, 1.476]], "I–Si": [[2.435, 2.437], [2.435, 2.437]]}, "largest_move_in_the_slab_but_for_H_ang": {"S": 0.01}, "shortest_distance_to_its_periodic_images_ang": 8.65}, "parts_of_the_energy_eV": {"straining_the_slab": 0.0, "straining_the_adsorbate": 0.0, "joining_the_two_in_those_shapes": -0.42}, "rVV10's_term_within_the_whole_eV": -0.33, "bader_charges_e": {"net_on_the_adsorbate's_atoms": 0.03}, "dipole_of_the_free_adsorbate_debye": 0.78, "shift_of_the_vacuum_level_on_adsorption_eV": -0.08, "vibrations": {"about": "Harmonic and unscaled. The slab is fixed. Modes against the surface are rough, and those under 100 cm⁻¹ aren't listed.", "free_per_cm": [2261, 2242, 929, 792, 664, 497, 395, 326], "adsorbed_per_cm": [2256, 2231, 920, 781, 660, 494, 390, 325], "change_of_zero_point_energy_on_adsorption_eV": 0.01}, "structure": {"about": "In Å, from the slab's nearest atom, with z along the outward normal.", "cell_ang": [[12.682, 0.0, 0.0], [-6.341, 10.983, 0.0], [0.0, 0.0, 24.0]], "adsorbate": ["Si 1.01 -1.26 3.74", "H 0.42 -1.58 5.05", "H 0.16 -1.74 2.62", "I 3.18 -2.34 3.57", "I 1.20 1.17 3.56"], "nearest_atoms_of_the_slab": ["S 0.00 0.00 0.00", "S 1.58 -2.74 0.00", "S -1.58 -2.74 0.00", "S 1.59 2.75 0.00", "S 4.76 -2.74 0.00", "W 0.00 -1.83 -1.56", "S 3.17 0.00 0.01", "S -3.17 0.00 0.00", "S 0.00 -5.49 0.00", "S 3.17 -5.49 0.00"]}}, "orbital_levels_from_the_vacuum_eV": {"about": "A thin slab's edges differ from a thick crystal's, and may be those of either face. An empty level within 1.2 eV of the vacuum is left out.", "r²SCAN+rVV10": {"clean_slab_over_the_whole_zone": {"highest_filled": -5.95, "lowest_empty": -3.98}, "free_adsorbate": {"highest_filled": -6.93, "lowest_empty": -2.03}, "clean_slab_on_the_mesh": {"highest_filled": -6.01, "lowest_empty": -3.9}, "with_the_adsorbate_on_the_mesh": {"highest_filled": -5.9, "lowest_empty": -3.81, "shares_of_those_on_the_adsorbate": [0.02, 0.0]}}, "HSE06": {"clean_slab_over_the_whole_zone": {"highest_filled": -6.12, "lowest_empty": -3.79}, "free_adsorbate": {"highest_filled": -7.38, "lowest_empty": -1.9}, "clean_slab_on_the_mesh": {"highest_filled": -6.19, "lowest_empty": -3.69}, "with_the_adsorbate_on_the_mesh": {"highest_filled": -6.13, "lowest_empty": -3.63, "shares_of_those_on_the_adsorbate": [0.0, 0.0]}}}, "runs_below": "They are those on the slab with its adsorbate, and any that ran out of memory. The references' had like inputs, and are left out with their warnings. The first steps were stopped after six on purpose, which the DFT code can call a failure.", "run_times": ["search for poses with the learned potential PET-MAD-S 1.6.0 and D3 (53 atoms): 426 s on 16 vCPUs (AMD EPYC).", "r²SCAN+rVV10 first steps from several poses in the DFT code, 3 runs (53 atoms): 378 to 630 s each on 8 vCPUs (AMD EPYC, Intel Xeon).", "r²SCAN+rVV10 relaxation, 3 runs (53 atoms): 44 to 104 s each on 8 vCPUs (AMD EPYC, Intel Xeon).", "r²SCAN+rVV10 forces at displaced structures, for vibrations, in the DFT code (53 atoms): 1,035 s on 8 vCPUs (AMD EPYC).", "r²SCAN+rVV10 single point, 2 runs (53 atoms): 235 to 252 s each on 8 vCPUs (AMD EPYC).", "rev-vdW-DF2 and RPBE single points (53 atoms): 55 s on 8 vCPUs (AMD EPYC).", "HSE06 single point (53 atoms): 608 s on 8 vCPUs (AMD EPYC).", "run in the DFT code that needed more memory: 1,046 s on 8 vCPUs (AMD EPYC).", "ωB97M-V single point (53 atoms): 2,581 s on 16 vCPUs (Intel Xeon)."]}